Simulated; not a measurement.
{"reaction": "IrF2 → IrF + F", "what": "Loss of F from iridium difluoride as a radical, in the gas", "about": "Each species is calculated as one uncharged molecule in vacuum, in its lowest form found, whatever its form in a real solid, liquid or vapour. Molecules are chosen to fill series, and some have never been made.", "series": ["Loss of F from MF2 as a radical, in the gas", "Loss of X from IrX2 as a radical, in the gas", "Loss of F from IrFₙ as a radical, in the gas"], "method": {"program": "The DFT code, in Gaussian basis sets, with all electrons and scalar relativity (X2C).", "structures": "Shapes, conformers and spins were searched with the learned potential OrbMol-v2. The lowest few of each spin were then relaxed in PBE0-D3(BJ), which also gave the harmonic vibrations. That used x2c-TZVPPall on C and H, and the energies' basis on other atoms.", "energies": "Single points on those structures, each with a search for lower electronic states, in x2c-TZVPPall (quadruple zeta from K on) with added diffuse functions, and with no counterpoise correction. Open shells are unrestricted, and so is a singlet where that lowers it. Each species has the spin that is lowest in ωB97M-V, which is the main method. ωB97M(2) is a double hybrid. Its second-order term can fail badly for a partly filled d shell, above all in the first row.", "CCSD(T)": "On restricted Hartree–Fock orbitals, in x2c-TZVPPall, plus MP2's change on going to x2c-QZVPPall with added diffuse functions. Hf to Hg instead have cc-pwCVTZ-PP and cc-pwCVQZ-PP, with core potentials. The valence is correlated, with any shells just under it, and the rest is frozen. It isn't extrapolated to a complete basis. Where CCSD(T)'s reference wasn't Hartree–Fock's lowest determinant, both runs of MP2 kept that reference, by maximum overlap. ", "thermal_terms": "An ideal gas at 1 bar, of rigid rotors with PBE0-D3(BJ)'s unscaled harmonic vibrations. The entropy of modes under about 100 cm⁻¹ is damped by Grimme's formula. Only one conformer counts, so entropies and free energies of floppy molecules are rough. All the methods share these terms, and the spin–orbit shift.", "charges_and_bond_orders": "Intrinsic charges and spin populations come from the DFT code's own form of intrinsic atomic orbitals, and bond orders are Wiberg–Mayer indices in similar orbitals.", "spin_orbit_coupling": "Its shift is that of self-consistent two-component PBE0, in a triple-zeta basis with spin–orbit core potentials on heavy atoms. A light degenerate radical has its first-order lowering instead, and a free F, Cl or Br atom has its hydride's shift plus that lowering (an atom's from the DFT code's built-in PBE atom)."}, "check_against_measurements": "This reaction counts as unchecked, as the check had too few cases like it. On 30 measured transition metals' bond enthalpies (nearly all to F, Cl or methyl, and none of them to Zr or Hf), ωB97M-V is off by a mean of 18 kJ/mol (4.8%), and passes the marks that were set beforehand.", "check_of_the_search": "Of 139 random reactions that were searched again, with 2.5 times the effort and other random starts, 0 of 263 species and 2 of 32 saddles came out over 4 kJ/mol lower. The largest fall in a barrier was 41 kJ/mol (13%). The reaction enthalpies moved by a mean of 0.1 kJ/mol (0.04%). That leaves out 1 whose repeat hadn't ended.", "doubts": ["IrF has a degenerate ground state, whose spin–orbit lowering (about 65 kJ/mol to first order) is treated only roughly, and may be missed in part or wholly. Every method shares that error.", "Some of these results are doubtful; see the notes after them."], "products_less_reactants": {"enthalpy_at_298_K_kJ_per_mol": {"ωB97M-V": 492.3, "PBE0-D3(BJ)": 486.2, "r²SCAN-D4": 504.1, "ωB97M(2)": 494.7, "CCSD(T)": 486.4}, "agreement": "The 5 values agree on its sign. They span 18 kJ/mol, or 4% of ωB97M-V's.", "its_parts_kJ_per_mol": {"ωB97M-V electronic energy": 510.6, "spin–orbit shift": -14.7, "PBE0-D3(BJ) zero-point energy": -6.6, "heating to 298 K": 3.1}, "PBE0-D3(BJ)_entropy_at_298_K_J_per_mol_K": 130, "ωB97M-V_Gibbs_energy_at_1_bar_kJ_per_mol": {"298 K": 454, "500 K": 427, "700 K": 400}, "D3(BJ)_dispersion's_part_of_PBE0's_value_kJ_per_mol": 1.3}, "the_broken_bond_in_PBE0-D3(BJ)": {"ligand": "F", "distances_Å": {"Ir–F": 1.836}, "bond_order": 0.74, "relaxed_force_constant_N_per_m": 498, "ligand's_intrinsic_charge_e": -0.52, "ligand's_Bader_charge_e": -0.6, "electronic_energy_to_part_the_unrelaxed_fragments_kJ_per_mol": 504, "their_relaxation_afterwards_kJ_per_mol": {"the rest": 0, "the ligand": 0}}, "ceilings_on_the_rate": {"method": "A rough ceiling, as no path was searched: the equilibrium constant, times the rate at which the two products would rejoin if every collision of hard spheres 5 Å across did so, and at most kT/h. A barrier to rejoining, a change of spin or the need to line up makes the real rate lower, perhaps by powers of ten. It's the forward rate alone, in the high-pressure limit, so a small molecule at a reactor's pressure can be far slower, and a surface far faster. The rates aren't checked against measurements, and an error of 10 kJ/mol changes one 8-fold at 300 °C. The methods share their entropies, whose error can be tenfold too, and isn't in the spread.", "200 °C": {"log10_of_the_rate_per_s": {"ωB97M-V": -37.6, "PBE0-D3(BJ)": -36.9, "r²SCAN-D4": -38.9, "ωB97M(2)": -37.8, "CCSD(T)": -36.9}, "spread_across_methods_in_powers_of_ten": 2.0, "in_ωB97M-V": {"set_by": "the products' parting", "ΔH_kJ_per_mol": 493, "log10_of_the_prefactor_of_exp(−ΔH/RT)_per_s": 16.8}}, "300 °C": {"log10_of_the_rate_per_s": {"ωB97M-V": -28.1, "PBE0-D3(BJ)": -27.5, "r²SCAN-D4": -29.2, "ωB97M(2)": -28.3, "CCSD(T)": -27.6}, "spread_across_methods_in_powers_of_ten": 1.6, "in_ωB97M-V": {"set_by": "the products' parting", "ΔH_kJ_per_mol": 493, "log10_of_the_prefactor_of_exp(−ΔH/RT)_per_s": 16.8}}, "400 °C": {"log10_of_the_rate_per_s": {"ωB97M-V": -21.5, "PBE0-D3(BJ)": -21.0, "r²SCAN-D4": -22.4, "ωB97M(2)": -21.6, "CCSD(T)": -21.0}, "spread_across_methods_in_powers_of_ten": 1.4, "in_ωB97M-V": {"set_by": "the products' parting", "ΔH_kJ_per_mol": 493, "log10_of_the_prefactor_of_exp(−ΔH/RT)_per_s": 16.8}}}, "species": [{"species": "IrF2", "name": "iridium difluoride", "formula": "F2Ir", "spin": "quartet", "⟨S²⟩_in_ωB97M-V": 3.756, "spins_tried": ["doublet", "quartet"], "electronic_energies_of_other_low_spins_over_this_one_kJ_per_mol": {"broken-symmetry doublet (a mixture of spins, with ⟨S²⟩ = 1.76 in ωB97M-V)": {"ωB97M-V": 38.2, "PBE0-D3(BJ)": 32.8, "r²SCAN-D4": 36.2, "ωB97M(2)": 38.2}}, "starts_relaxed": {"by the learned potential": 18, "by DFT, until clearly higher": 6}, "in_PBE0-D3(BJ)": {"bonds_to_the_centre": [{"ligand": "F", "count": 2, "distances_Å": {"Ir–F": 1.836}, "bond_order": 0.74, "relaxed_force_constant_N_per_m": 498, "ligand's_intrinsic_charge_e": -0.52}], "angles_degrees": {"F–Ir–F": [180]}, "centre's_charge_e": {"intrinsic": 1.03, "Bader": 1.2}, "centre's_intrinsic_spin_population": 2.61, "dipole_moment_D": 0.0, "highest_filled_level_eV": -7.79, "orbital_gap_eV": 2.87, "zero_point_energy_kJ_per_mol": 10.4, "entropy_at_298_K_J_per_mol_K": 275, "strongest_harmonic_infrared_bands_[cm⁻¹,km/mol]": [[173, 12], [700, 230]], "atoms_Å": "Ir 0.000 0.000 0.000; F -0.983 -1.484 -0.450; F 0.984 1.484 0.450"}}, {"species": "IrF", "name": "iridium monofluoride", "formula": "FIr", "spin": "triplet", "⟨S²⟩_in_ωB97M-V": 2.019, "spins_tried": ["singlet", "triplet", "quintet"], "electronic_energies_of_other_low_spins_over_this_one_kJ_per_mol": {"broken-symmetry singlet (a mixture of spins, with ⟨S²⟩ = 0.99 in ωB97M-V)": {"ωB97M-V": 32.3, "PBE0-D3(BJ)": 28.7, "r²SCAN-D4": 32.9, "ωB97M(2)": 31.4}}, "starts_relaxed": {"by the learned potential": 30, "by DFT, until clearly higher": 3}, "in_PBE0-D3(BJ)": {"bonds_to_the_centre": [{"ligand": "F", "count": 1, "distances_Å": {"Ir–F": 1.833}, "bond_order": 0.9, "relaxed_force_constant_N_per_m": 409, "ligand's_intrinsic_charge_e": -0.47}], "centre's_charge_e": {"intrinsic": 0.47, "Bader": 0.55}, "centre's_intrinsic_spin_population": 1.9, "dipole_moment_D": 3.14, "highest_filled_level_eV": -6.77, "orbital_gap_eV": 3.02, "zero_point_energy_kJ_per_mol": 3.8, "entropy_at_298_K_J_per_mol_K": 246, "strongest_harmonic_infrared_bands_[cm⁻¹,km/mol]": [[634, 94]], "atoms_Å": "Ir 0.000 0.000 0.000; F -1.757 -0.330 -0.404"}}, {"species": "F", "name": "fluorine atom", "formula": "F", "smiles": "[F]", "spin": "doublet", "⟨S²⟩_in_ωB97M-V": 0.752}], "notes_on_the_results": {"doubts": ["The DFT code warned of IrF in CCSD(T) (reference not lowest), so that method's value is less sure."]}, "run_times": ["search over shapes, conformers and spins, with the learned potential OrbMol-v2, 2 runs (2 to 3 atoms): 10 to 14 s each on 4 vCPUs (AMD EPYC, Intel Xeon).", "PBE0-D3(BJ) relaxations and vibrations, in the DFT code, 3 runs (1 to 3 atoms): 4 to 872 s each on 4 vCPUs (AMD EPYC).", "single points in four functionals, with PBE0's charges and bond orders, in the DFT code, 5 runs (1 to 3 atoms): 3 to 185 s each on 4 vCPUs (AMD EPYC).", "PBE0 single points without and with spin–orbit coupling, in the DFT code, 3 runs (2 to 3 atoms): 3 to 40 s each on 4 vCPUs (AMD EPYC).", "CCSD(T) in a triple-zeta basis, and MP2 in a quadruple-zeta one, in the DFT code (3 atoms): 77 s on 8 vCPUs (AMD EPYC).", "CCSD(T) in a triple-zeta basis, and MP2 in a quadruple-zeta one, in the DFT code, 3 runs (1 to 2 atoms): 4 to 129 s each on 4 vCPUs (AMD EPYC, Intel Xeon).", "PBE0-D3(BJ) single points of the two unrelaxed fragments, in the DFT code (2 atoms): 11 s on 4 vCPUs (AMD EPYC)."]}